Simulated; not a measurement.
{"formula": "HfGe2F8", "space_group": "C2/m", "property": "lattice thermal conductivity", "of": {"temperature_K": 300}, "method": {"name": "harmonic phonons by finite displacements in r²SCAN+rVV10", "program": "Our DFT code for the forces and phonopy 4.13 for the interpolation, with our own scripts for the force constants and sums", "known_error": "In our tests of r²SCAN, 11 of 136 crystals with a measured structure had an imaginary mode, and in 7 crystals whose lowest mode was at 20i to 73i cm⁻¹, VASP's lay within 9 cm⁻¹ of it."}, "notes": ["Wavevectors q are in the reciprocal axes of the conventional cell.", "The values leave out spin–orbit coupling.", "The remaining notes are on the crystal's structure and ground state.", "The gap of a halide in r²SCAN+rVV10 is typically 25 to 35% too narrow, by our tests."], "caution": "Some of these results are doubtful; see the notes after them.", "structure": {"cell": {"a": 9.212, "b": 7.24, "c": 5.093, "beta": 104.22}, "sites": [["Hf", "2a", 0, 0, 0], ["Ge", "4i", 0.3565, 0, 0.7154], ["F", "4i", 0.1309, 0, 0.7346], ["F", "4i", 0.3843, 0, 0.0846], ["F", "8j", 0.1279, 0.1963, 0.218]], "relaxed_in": "r²SCAN+rVV10", "starting_structure": "a calculated one from the Alexandria database"}, "values": {"conductivity_W_per_m_K": null}, "ground_state": {"method": "r²SCAN+rVV10", "program": "our DFT code", "energy_above_hull_meV_per_atom": 76, "magnetic_order": "none"}, "notes_on_the_results": {"notes": ["No conductivity was calculated, since the Boltzmann equation needs every phonon to be real.", "There are imaginary modes at 3 of the 6 wavevectors that were calculated. The lowest calculated mode is 52i cm⁻¹ at q = (1, 0, 1/2). It has 56% of its kinetic energy on F and 41% on Ge, and moves the atoms mostly along b. F moves furthest. So the crystal would distort at 0 K, unless zero-point motion prevents it. Heat can make such a structure stable, which harmonic phonons can't show."]}, "run_times": {"this_property": ["Our DFT code, r²SCAN+rVV10 single point, 23 runs (11 atoms, 64 k-points): 11 to 32 s each on 4 vCPUs (AMD EPYC), summing to 6.7 min.", "Our DFT code, r²SCAN+rVV10 single point, 69 runs (22 atoms, 32 k-points): 6 to 15 s each on 16 vCPUs (AMD EPYC), summing to 11 min.", "Our DFT code, r²SCAN DFPT permittivity and Born charges with their ground state (11 atoms, 60 k-points, further k-points of its own for the field's response): 60 s on 4 vCPUs (Intel Xeon Platinum 8488C).", "phonopy, phonon spectrum and thermal properties from given force constants (11 atoms): 8 s on 4 vCPUs (Intel Xeon).", "phonopy, phonon density of states from given force constants (11 atoms): 3 s on 4 vCPUs (Intel Xeon).", "Together these used 3.5 vCPU-hours."]}}